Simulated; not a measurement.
{"series": "on hydroxylated anatase TiO₂(001), with 4.7 terminal OH per nm²: TiF₄ loses one F after another, the first as it arrives from the gas", "what_changes": "the number of ligands already lost", "about": "These values are gathered from the members' own records, and the series may have further members that aren't given here. A pair of members is compared in the methods that have both. The methods disagree on it if two put it in opposite orders, each by more than any stated margin, and it's otherwise too close to tell if one is within that margin. Signs are counted likewise. A percentage is null where the mean size is within the margin. Agreement between methods doesn't show that they're right.", "quantities": [{"quantity": "the largest rise on the whole way from the reactants to the products, any desorption included, in eV", "methods_and_checks": ["Plane-wave PAW DFT on slabs in the DFT code, with no zero-point terms. A learned potential proposed the structures, r²SCAN+rVV10 converged them, and any other method is a single point on those. This sort of step missed our check against measurements. Against 4 measured apparent activation energies, of silanes with silica's OH and of water with Al–CH₃, with zero-point terms added, r²SCAN+rVV10 was off by 0.27 eV on average (31% of their mean size), and too low in 2. On the same structures the error was 0.26 eV (30%) in HSE06-D3(BJ), 0.28 eV (33%) in rev-vdW-DF2, 0.48 eV (56%) in RPBE. Of 5 differences over 0.3 eV between those cases, r²SCAN+rVV10 had the right sign in 3, and was off by 0.45 eV (55%) on average. One reference was measured in supercritical CO₂, and one is our slope through two measured rates. No barrier of a metal precursor, or on a nitride, was checked. As a rough test of energies, one molecule's ligand exchanges in r²SCAN+rVV10 released this share of a whole cycle's measured heat, which includes the film's condensation: 72% for Al₂O₃. RPBE has no dispersion term, so can put a state that dispersion binds, as it does a large adsorbed molecule, far too high. The methods' agreement is therefore also counted without it."], "members": [{"member": "0", "note": "Its own record lists a doubt.", "r²SCAN+rVV10": 0.87, "HSE06-D3(BJ)": 0.65, "rev-vdW-DF2": 0.67, "RPBE": 0.38, "ωB97M-V": 0.77}, {"member": "1", "r²SCAN+rVV10": 0.93, "HSE06-D3(BJ)": 0.72, "rev-vdW-DF2": 0.75, "RPBE": 0.53, "ωB97M-V": 0.78}], "agreement": {"margin": 0.03, "all methods but RPBE": {"on_each_member's_sign": {"agree": 2, "disagree": 0}, "on_each_pair's_order": {"agree": 0, "disagree": 0, "too_close_to_tell": 1}}, "all methods": {"on_each_member's_sign": {"agree": 2, "disagree": 0}, "on_each_pair's_order": {"agree": 0, "disagree": 0, "too_close_to_tell": 1}}, "HSE06-D3(BJ) against r²SCAN+rVV10": {"on_each_member's_sign": {"agree": 2, "disagree": 0}, "on_each_pair's_order": {"agree": 1, "disagree": 0}, "mean_difference": -0.215, "mean_absolute_difference_as_percent_of_the_mean_size": 23.9, "mean_absolute_difference_in_changes_between_members_as_percent_of_their_mean_size": 16.7}, "rev-vdW-DF2 against r²SCAN+rVV10": {"on_each_member's_sign": {"agree": 2, "disagree": 0}, "on_each_pair's_order": {"agree": 1, "disagree": 0}, "mean_difference": -0.19, "mean_absolute_difference_as_percent_of_the_mean_size": 21.1, "mean_absolute_difference_in_changes_between_members_as_percent_of_their_mean_size": 33.3}, "ωB97M-V against r²SCAN+rVV10": {"on_each_member's_sign": {"agree": 2, "disagree": 0}, "on_each_pair's_order": {"agree": 0, "disagree": 0, "too_close_to_tell": 1}, "mean_difference": -0.125, "mean_absolute_difference_as_percent_of_the_mean_size": 13.9, "mean_absolute_difference_in_changes_between_members_as_percent_of_their_mean_size": 83.3}, "RPBE against r²SCAN+rVV10": {"on_each_member's_sign": {"agree": 2, "disagree": 0}, "on_each_pair's_order": {"agree": 1, "disagree": 0}, "mean_difference": -0.445, "mean_absolute_difference_as_percent_of_the_mean_size": 49.4, "mean_absolute_difference_in_changes_between_members_as_percent_of_their_mean_size": 150.0}}}, {"quantity": "the reaction energy, in eV", "methods_and_checks": ["Plane-wave PAW DFT on slabs in the DFT code, with no zero-point terms. A learned potential proposed the structures, r²SCAN+rVV10 converged them, and any other method is a single point on those. This sort of step missed our check against measurements. Against 4 measured apparent activation energies, of silanes with silica's OH and of water with Al–CH₃, with zero-point terms added, r²SCAN+rVV10 was off by 0.27 eV on average (31% of their mean size), and too low in 2. On the same structures the error was 0.26 eV (30%) in HSE06-D3(BJ), 0.28 eV (33%) in rev-vdW-DF2, 0.48 eV (56%) in RPBE. Of 5 differences over 0.3 eV between those cases, r²SCAN+rVV10 had the right sign in 3, and was off by 0.45 eV (55%) on average. One reference was measured in supercritical CO₂, and one is our slope through two measured rates. No barrier of a metal precursor, or on a nitride, was checked. As a rough test of energies, one molecule's ligand exchanges in r²SCAN+rVV10 released this share of a whole cycle's measured heat, which includes the film's condensation: 72% for Al₂O₃. RPBE has no dispersion term, so can put a state that dispersion binds, as it does a large adsorbed molecule, far too high. The methods' agreement is therefore also counted without it."], "members": [{"member": "0", "note": "Its own record lists a doubt.", "r²SCAN+rVV10": -0.34, "HSE06-D3(BJ)": -0.46, "rev-vdW-DF2": -0.15, "RPBE": 0.35, "ωB97M-V": -0.33}, {"member": "1", "r²SCAN+rVV10": 0.93, "HSE06-D3(BJ)": 0.72, "rev-vdW-DF2": 0.75, "RPBE": 0.31, "ωB97M-V": 0.78}], "agreement": {"margin": 0.03, "all methods but RPBE": {"on_each_member's_sign": {"agree": 2, "disagree": 0}, "on_each_pair's_order": {"agree": 1, "disagree": 0}}, "all methods": {"on_each_member's_sign": {"agree": 1, "disagree": 1}, "on_each_pair's_order": {"agree": 0, "disagree": 1}}, "HSE06-D3(BJ) against r²SCAN+rVV10": {"on_each_member's_sign": {"agree": 2, "disagree": 0}, "on_each_pair's_order": {"agree": 1, "disagree": 0}, "mean_difference": -0.165, "mean_absolute_difference_as_percent_of_the_mean_size": 26.0, "mean_absolute_difference_in_changes_between_members_as_percent_of_their_mean_size": 7.1}, "rev-vdW-DF2 against r²SCAN+rVV10": {"on_each_member's_sign": {"agree": 2, "disagree": 0}, "on_each_pair's_order": {"agree": 1, "disagree": 0}, "mean_difference": 0.005, "mean_absolute_difference_as_percent_of_the_mean_size": 29.1, "mean_absolute_difference_in_changes_between_members_as_percent_of_their_mean_size": 29.1}, "ωB97M-V against r²SCAN+rVV10": {"on_each_member's_sign": {"agree": 2, "disagree": 0}, "on_each_pair's_order": {"agree": 1, "disagree": 0}, "mean_difference": -0.07, "mean_absolute_difference_as_percent_of_the_mean_size": 12.6, "mean_absolute_difference_in_changes_between_members_as_percent_of_their_mean_size": 12.6}, "RPBE against r²SCAN+rVV10": {"on_each_member's_sign": {"agree": 1, "disagree": 1}, "on_each_pair's_order": {"agree": 0, "disagree": 1}, "mean_difference": 0.035, "mean_absolute_difference_as_percent_of_the_mean_size": 103.1, "mean_absolute_difference_in_changes_between_members_as_percent_of_their_mean_size": 103.1}}}]}